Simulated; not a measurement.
{"formula": "TiSiO4", "space_group": "F-43m", "property": "Pockels effect", "method": {"name": "r²SCAN perturbation theory for χ⁽²⁾, the Raman tensors, the Born charges and the vibrations at Γ, in a clamped cell at 0 K and at low optical frequency", "program": "The DFT code, with our own scripts for combining those by Veithen, Gonze and Ghosez's formula", "known_error": "In our tests on ten bulk crystals with gaps over 1.5 eV in r²SCAN, a main entry was typically 16% from the measured one and 0.6 to 1.3 times it, but three or four times off against films of AlN and GaN, and other entries were rougher."}, "notes": ["r is in Voigt's notation, with x, y and z along a, b and c. Symmetry gives the entries that aren't listed, and all change sign in the inverted crystal.", "Each largest value is over all polarisations of the light and directions of the field. The field's sense, which isn't given, is the one that makes r positive, and its parts' signs follow that.", "A field E changes the refractive index n by −n³rE/2.", "A direction in square brackets is a lattice vector's.", "The remaining notes are on the crystal's structure and ground state.", "In a wide-gap oxide of Ti, V, Nb, Ta, Mo or W, the gap in r²SCAN is typically 0 to 15% below the measured edge of absorption, by our tests."], "values": {"largest_r_pm_per_V": 5.35, "largest_n3r_pm_per_V": 20.6, "largest_n3r_over_the_permittivity_along_the_field_pm_per_V": 4.4, "of_the_largest_r": {"light_polarised": "along [111]", "field": "along [111]", "electrons_part_pm_per_V": 3.6, "ions_part_pm_per_V": 1.75, "clamped_permittivity_along_the_field": 4.7, "vibrations_that_give_most": [{"frequency_cm-1": 932, "part_pm_per_V": 1.23, "kinetic_energy": "77% on O and 19% on Si"}, {"frequency_cm-1": 374, "part_pm_per_V": 0.48, "kinetic_energy": "69% on O and 28% on Ti"}]}, "r_pm_per_V": {"r41": -4.63}, "electrons_parts_pm_per_V": {"r41": -3.12}, "ions_parts_pm_per_V": {"r41": -1.51}, "refractive_index": 1.569}, "structure": {"cell": {"a": 7.89}, "sites": [["Ti", "4a", 0, 0, 0], ["Si", "4c", 0.25, 0.25, 0.25], ["O", "16e", 0.1316, 0.1316, 0.1316]], "relaxed_in": "r²SCAN", "starting_structure": "a calculated one from the Alexandria database"}, "ground_state": {"method": "r²SCAN", "program": "dft", "energy_above_hull_meV_per_atom": 85, "magnetic_order": "none"}, "notes_on_the_results": {"notes": ["The electrons' response keeps r²SCAN's own gap, which is about 4.6 eV on its k-mesh, though a mesh can miss the band edges. The cell is clamped, as above its acoustic resonances, so the part that a piezoelectric strain adds is left out.", "The product n³r is largest for about the same light and field as r.", "The ratio of n³r to the clamped permittivity along the field is largest for about the same light and field as r."]}, "run_times": {"this_property": ["r²SCAN DFPT Raman tensors and χ⁽²⁾ with their ground state (6 atoms, 3×3×3 k-mesh, further k-points of its own for the field's response): 15 s on 16 vCPUs (Intel Xeon).", "r²SCAN DFPT Γ-point phonons, permittivity and Born charges with their ground state (6 atoms, 4×4×4 k-mesh, further k-points of its own for the field's response): 20 s on 4 vCPUs (AMD EPYC).", "Together these used 5.3 vCPU-minutes."]}}